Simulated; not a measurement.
{"formula": "Mg2ZnNpO6", "space_group": "R3", "property": "Mössbauer parameters", "of": {"nucleus": "237Np"}, "method": {"name": "r²SCAN", "program": "dft", "known_error": "In our tests its isomer shifts missed 6 measured ones by 6 mm/s on average, of a range of 92."}, "notes": ["The parameters are for atoms at rest. They are calculated with harder PAW data than usual. Velocities are for the γ ray of 59.54 keV. They are calculated without the U, on the structure and in the magnetic order that r²SCAN+U gave. The coupling is eQVzz, for the ground level's tabulated quadrupole moment Q of +3886 mb (Stone, IAEA, INDC(NDS)-0833, 2021).", "The isomer shift is against NpAl₂, from the density at the nucleus by a straight line that is fitted to the measured shifts of 6 sites. So few sites, of which only one is in a metal, make the known error itself unsure. The one of Np(VI) was missed by 16 mm/s when it was left out of the fit. We haven't compared this nucleus's calculated couplings with measured ones.", "Spin–orbit coupling is left out, which can move the gradients at and beside Np. In our tests it moved some heavy elements' by next to nothing, and Bi's in Bi₂Se₃ by over half.", "The gradients are those of the magnetic state, whose order, uneven filling of the orbitals or slight distortion can give a site a gradient or an asymmetry that the structure's symmetry forbids.", "The line was fitted to shifts from −57 to +35 mm/s, so one outside that range may be further off.", "The remaining notes are on the crystal's structure and ground state.", "The ground state's moments on neptunium are the spins alone, without the orbital moments that spin–orbit coupling brings. The real moments on neptunium, and their order, may be quite different, or they may vanish.", "With spin–orbit coupling a gap in r²SCAN+U is usually too narrow, so it needn't be nearer the real one than the gap without.", "r²SCAN+U can choose the wrong magnetic order, or give one to a crystal that really has none."], "caution": "The crystal's structure or ground state is in some doubt; see the notes after the results.", "values": {"sites": {"Np": {"isomer_shift_mm_per_s": -62, "quadrupole_coupling_mm_per_s": null}}}, "structure": {"cell": {"a": 5.276, "c": 14.214}, "sites": [["Mg", "3a", 0, 0, 0], ["Mg", "3a", 0, 0, 0.4919], ["Zn", "3a", 0, 0, 0.2077], ["Np", "3a", 0, 0, 0.6984], ["O", "9b", 0.03, 0.3577, 0.7677], ["O", "9b", 0.0329, 0.6669, 0.2704]], "relaxed_in": "r²SCAN+U (U = 1 eV on Np)", "starting_structure": "a calculated one from the Alexandria database"}, "ground_state": {"method": "r²SCAN+U", "program": "dft", "energy_above_hull_meV_per_atom": 50, "magnetic_order": "ferromagnetic", "kind_of_order_is_decided_in_this_method": false}, "notes_on_the_results": {"notes": ["At Np the calculation gives a quadrupole coupling eQVzz of +16.37 mm/s, from Vzz = +8.37 along c and η = 0, with Vzz in 10²¹ V/m².", "No quadrupole coupling is given as a value, since the f shell may be partly filled, and this calculation can't be relied on for which of its orbitals are filled.", "No hyperfine field is given, since at Np it usually comes mostly from the 5f electrons' orbital moment, which needs spin–orbit coupling.", "The remaining notes are on the crystal's structure and ground state.", "The magnetic order is undecided, since the lowest states are too close to rank with confidence.", "The gap depends on the order: in r²SCAN+U and on the same k-points, another state, with opposed spins and no net moment, has a gap that is 0.15 eV wider.", "The electrons with a U may settle in several states, and this is the lowest that a search found in this cell."]}, "run_times": {"this_property": ["r²SCAN single point, 2 runs (10 atoms, spin-polarised): 72 s (98 k-points) and 2.5 min (7×7×7 k-mesh) on 4 vCPUs (Intel Xeon).", "r²SCAN single point with electric field gradients (10 atoms, 7×7×7 k-mesh, spin-polarised, 800 eV cutoff): 1.8 min on 4 vCPUs (Intel Xeon).", "Together these used 22 vCPU-minutes."]}}